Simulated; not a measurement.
{"step": "Zn(C2H5)* + MoI4* → Zn(C2H5)I* + MoI3*", "face": "Mo(110)", "about": "Part of a network of reactions for the thermal atomic layer deposition of Mo on itself. The slab was cut from the crystal at rev-vdW-DF2's lattice (a = 3.149 Å), and is 6.7 Å thick, with its lowest 50% of atoms held. In rev-vdW-DF2's tests of this slab with Cl, CO and an adatom, a finer k-mesh than the energies' moved an energy of adsorption by up to 0.03 eV (1.5%), a wider cell (where the site was the same) by 0.02 eV (0.8%), and more held layers by 0.02 eV (0.9%), where the percentages are of those energies' mean size. ", "method": "Plane-wave PAW DFT in our DFT code. rev-vdW-DF2 made the structures and vibrations, from starts that learned potentials proposed, and r²SCAN+rVV10, optB88-vdW and RPBE are single points on those structures. optB88-vdW is close kin to rev-vdW-DF2, so their agreement shows little, and RPBE has no dispersion, so it binds large fragments too weakly. A star marks what is adsorbed. Each fragment is alone in its cell on a clean face, where a film that grows is crowded and rough. Energies are electronic, with no zero-point energy unless they say so. The slab is Mo64, with its lowest 32 atoms held, in a cell of 1.12 nm² by 25 Å, with a dipole correction. Its k-mesh is 2×2 shifted for structures and 3×3 for energies, which are extrapolated from a Gaussian smearing of 0.2 eV. Each energy had a search for lower electronic states. rev-vdW-DF2's also tested for a magnet, and the other methods have spin only where it found one. Reactants and products are each at their lowest found, and apart, from runs that aren't among those timed here. For a metal complex that any cycle doses, a whole silane, H2, O2, O3 and N2O, that is only among the forms in which it lands from the gas.", "search": "The learned potential PET-MAD began 36 scans and 80 guesses with the bonds half made, and refined the lowest.", "known_errors": ["Against 9 binding energies of H, O and small molecules on Ru, Rh and Ir, derived from measurements, the mean absolute error was 0.33 eV (29% of the mean size) in rev-vdW-DF2, 0.49 (43%) in r²SCAN+rVV10, 0.33 (29%) in optB88-vdW and 0.29 (25%) in RPBE. In rev-vdW-DF2, all of them were too strong. RPBE's error is mostly that of NH₃ and two alkanes, which it binds too weakly or not at all. In rev-vdW-DF2, 7 differences between them of over 0.2 eV (0.61 on average) were 25% off, and 100% had the right sign. So rev-vdW-DF2 missed our pass mark (0.2 eV and 25%, with differences under 50% off and 85% right in sign). Trends between faces are barely tested. No measured case had a halogen, a precursor or a large ligand, or was on Mo or a compound.", "In all 26 whole reactions that were checked against tabulated enthalpies (of metal halides, carbonyls and RuO₄), all four methods put the way from the gaseous precursor to the film too far uphill, by a mean 1.6 to 1.9 eV a molecule (47% to 57% of the mean size). Their spread doesn't show this error, and how it's shared among the steps is unknown.", "A random 162 steps were searched again on PET-MAD alone, about three times as hard and from another seed. In rev-vdW-DF2 its top was over 0.1 eV lower (about 14% of a typical barrier) in 24, and that much higher in 11. Only 10 of the lower ones were converged saddles that lead to the products, and those were at most 0.5 eV lower.", "As a test of the program alone, VASP made r²SCAN+rVV10 single points on the same structures for 1099 steps of smaller fragments without spin. Its barriers differed from our DFT code's by a mean 0.004 eV (0.6% of their mean size), and by at most 0.03."], "outcome": "Its barrier is unknown, which doesn't show that the step is slow. The search with the potential found no path from these reactants to these products.", "notes": ["MoI4* has no energy, as it relaxed to MoI2* + 2 I*.", "Zn(C2H5)I* has no energy, as it relaxed to Zn(C2H5)* + I*."], "doubts": ["Some of these results are doubtful; see the notes after them."], "notes_on_the_results": {"doubts": ["MoI3* is 0.79 eV higher in rev-vdW-DF2 in the lowest pose found with no bond past the usual limit."]}, "run_times": ["a search for a fragment's poses with the learned potential PET-MAD (72 atoms): 398 s on 16 vCPUs (AMD EPYC).", "a search for a step's saddles with the learned potential PET-MAD (77 atoms): 1,427 s on 16 vCPUs (Intel Xeon)."]}